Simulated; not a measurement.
{"formula": "Y3CuSiS7", "space_group": "P6_3", "property": "point defect", "of": {"defect": "Mg on Y's site"}, "method": {"name": "r²SCAN supercell at one k-point, searched from several starting structures in PBEsol, corrected for its size, and set against HSE06's band edges", "program": "VASP 6.6.1, with our DFT code for the band edges and the permittivity, and pydefect 0.10.1 for the correction", "known_error": "Twenty-four acceptors' levels were 0.26 eV from measured ones on average, and mostly too deep, and localised holes were up to 0.8 eV too deep; formation energies were 0.5 eV off for Schottky and Frenkel pairs, nearly all in halides, and a like calculation of neutral oxygen vacancies was 0.8 eV off."}, "notes": ["Charges from +1 to −1 were calculated, in a supercell of 48 atoms whose images lie 9.9 Å apart. There, at one mean-value k-point, away from Γ, VASP relaxed nine defect structures with PBEsol, and then, with r²SCAN, the best at each charge that the defect held. A relaxation stops, often at its first step in the second functional, once it is predicted to gain under 4 meV more in the first or 8 meV in the second, and that gain is counted. One that runs out of steps may have up to 50 meV left. The size correction (after Kumagai and Oba) uses a static permittivity of 14.5 to 17.0 by axis.", "The remaining notes are on the crystal's structure and ground state.", "r²SCAN puts Cu's and Ag's filled d levels too high, so such a compound's gap is typically 0.6 to 1.1 eV too narrow, and can close."], "caution": "Some of these results are doubtful; see the notes after them.", "structure": {"cell": {"a": 9.887, "c": 5.704}, "sites": [["Y", "6c", 0.1291, 0.3574, 0], ["Cu", "2a", 0, 0, 0.4558], ["Si", "2b", "1/3", "2/3", 0.5892], ["S", "2b", "1/3", "2/3", 0.2209], ["S", "6c", 0.0941, 0.2565, 0.4713], ["S", "6c", 0.1072, 0.5835, 0.7375]], "relaxed_in": "r²SCAN", "starting_structure": "a calculated one from the Materials Project"}, "values": {"host_band_gap_eV": 2.75, "stable_charges": [0, -1], "further_charges_may_be_stable": true, "transition_levels": [{"charges": "0/-1", "above_valence_band_eV": 0.58, "below_conduction_band_eV": 2.17, "kind": "hole localised at the defect"}], "formation_energy_with_fermi_level_at_valence_band_top_eV": {"+1": 1.63, "0": 1.5, "-1": 2.08}, "formation_energy_with_fermi_level_in_mid_gap_eV": 0.7, "growth_for_these_energies": {"favours_the_defect": "most", "chemical_potentials_from_elements_at_0_K_eV": {"Mg": -3.35, "Y": -6.03}, "in_equilibrium_with": ["elemental S", "solid CuS from the Materials Project", "solid MgS from the Materials Project", "solid Mg₂SiS₄ from the Materials Project"]}, "unpaired_electrons": {"0": 1, "-1": 0}, "capture_of_a_carrier": {"charge_before": 0, "captures": "electron", "zero_phonon_line_eV": 2.17, "relaxation_energy_eV": 0.35, "mean_phonon_energy_meV": 27, "huang_rhys_factor": 12.8, "classical_barrier_to_nonradiative_capture_eV": 2.37, "emission_peak_if_radiative_eV": 1.82, "emission_width_at_300_K_eV": 0.33}}, "ground_state": {"method": "r²SCAN", "program": "our DFT code", "energy_above_hull_meV_per_atom": 0, "magnetic_order": "none"}, "notes_on_the_results": {"notes": ["Aligned by the mean electrostatic potential, HSE06's valence-band top lies 0.52 eV below r²SCAN's, and its conduction-band bottom 0.15 eV above r²SCAN's, whose gap is 2.08 eV with the supercell's settings. Unless it is said below, a deep level stays put while those edges move, so its depth changes by that edge's shift.", "At the level (0/−1) the hole is localised on a single Cu (one with 3 S neighbours). Its energy is taken from the orbital that it empties, in the distorted cell with that orbital filled, since r²SCAN would spread it out, and moves with the valence-band top from r²SCAN to HSE06. It isn't known whether the defect can turn positive, since no starting structure put a second hole into the first one's distortion.", "At a charge of −1, it has 8 S at 2.73 to 3.33 Å and 1 Cu at 3.11 Å, where Y had 8 S at 2.76 to 3.14 Å and 1 Cu at 3.11 Å. At a charge of 0 the defect has the localised hole. 49% of its orbital is on one Cu, with 23% in all on two S nearby. The Cu's 3 bonds to S, of 2.23 Å, shorten by between 0.01 and 0.04 Å. Farther out, one Mg at 3.11 Å moves most, by 0.30 Å outwards.", "At a charge of +1 it or the atoms near it can rearrange, but the best such structure that was found misses being stable by 0.13 eV where it comes nearest: it has 7 S at 2.52 to 2.88 Å, where Y had 8 S at 2.76 to 3.14 Å and 1 Cu at 3.11 Å (of which 1 Cu is now 3.42 Å away and 1 S is now 3.41 Å away), and lies 0.5 Å off the site, and one S atom has moved 0.9 Å towards the defect's site, and two S have formed a bond of 2.18 Å.", "At a charge of 0 the defect can capture an electron from the conduction-band bottom, which frees 2.17 eV. The atoms then move, by 2.4 amu^½ Å in mass-weighted distance, and give 0.35 eV to phonons, so the emission peaks at 1.82 eV. Of that relaxation, 0.14 eV is the correction for the cell's size, mostly for the ions' polarisation beyond it. The motion and its forces are only those within the cell. By the forces that set off that motion, the phonons' mean energy is 27 meV, and so the Huang–Rhys factor is 13. That makes the band 0.23 eV wide at half its height in the cold, and 0.33 eV at 300 K. The two states' parabolas cross 2.4 eV up, which is the classical barrier to capture without light. Any error in HSE06's gap passes into these energies. Stiff modes rule the phonons' mean energy, so the Huang–Rhys factor is a lower bound. In our tests in GaN, this method's emission peaks were 0.15 to 0.9 eV too low.", "With the Fermi level less than 0.67 eV below the conduction-band bottom its energy is below zero, so it would form until it had pushed the Fermi level back.", "Only the nearest neighbours are listed, so longer bonds may be left out. HSE06 often makes so wide a gap too narrow, by a few tenths of an eV or, in the widest, by over 2 eV, so levels may lie further from one edge or both than is given, and one just inside the true gap may be missed. The edges' error also passes into the formation energies of charged states, and of those with a shallow or localised carrier."]}, "run_times": {"this_property": ["Our DFT code, r²SCAN single point (24 atoms, 36 k-points): 24 s on 4 vCPUs (Intel Xeon).", "Our DFT code, HSE06 single point with band energies (24 atoms, 36 k-points, bands at 2 k-points): 3.7 min on 16 vCPUs (Intel Xeon).", "Our DFT code, r²SCAN single point with band energies (24 atoms, 45 k-points, bands at 4 k-points): 35 s on 4 vCPUs (Intel Xeon).", "Our DFT code, r²SCAN DFPT Γ-point phonons, permittivity and Born charges with their ground state (24 atoms, 45 k-points, further k-points of its own for the field's response): 1.9 min on 16 vCPUs (AMD EPYC).", "pydefect, finite-size charge corrections, 15 runs: 2 to 5 s each on 4 vCPUs (AMD EPYC), summing to 47 s.", "Its runs, timed or not, include those on the perfect crystal, and any on an element, but not those behind its hull of competing phases."]}}